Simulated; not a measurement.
{"step": "MoOBr2* → MoBr2* + O*", "face": "Mo(321)", "about": "Part of a network of reactions for the thermal atomic layer deposition of Mo on itself. The slab was cut from the crystal at rev-vdW-DF2's lattice (a = 3.149 Å), and is 8.2 Å thick, with its lowest 45% of atoms held. It has narrow (110) terraces, between close-packed steps. In rev-vdW-DF2's tests of this slab with Cl, CO and an adatom, a finer k-mesh than the energies' moved an energy of adsorption by up to 0.02 eV (0.9%), a wider cell (where the site was the same) by 0.010 eV (0.5%), and more held layers by 0.007 eV (0.4%), where the percentages are of those energies' mean size.", "method": "Plane-wave PAW DFT in our DFT code. rev-vdW-DF2 made the structures and vibrations, from starts that learned potentials proposed, and r²SCAN+rVV10, optB88-vdW and RPBE are single points on those structures. optB88-vdW is close kin to rev-vdW-DF2, so their agreement shows little, and RPBE has no dispersion, so it binds large fragments too weakly. A star marks what is adsorbed. Each fragment is alone in its cell on a clean face, where a film that grows is crowded and rough. Energies are electronic, with no zero-point energy unless they say so. The slab is Mo66, with its lowest 30 atoms held, in a cell of 1.11 nm² by 25 Å, with a dipole correction. Its k-mesh is 2×2 shifted for structures and 3×3 for energies, which are extrapolated from a Gaussian smearing of 0.2 eV. Each energy had a search for lower electronic states. rev-vdW-DF2's also tested for a magnet, and the other methods have spin only where it found one. Wavenumbers are with the slab held still, so by the reduced mass the stretch of a bond to one of its atoms is too low, by up to about half where that atom is much the lighter. Reactants and products are each at their lowest found, and apart, from runs that aren't among those timed here. Atoms count as bonded within 1.22 times the sum of their covalent radii plus 0.1 Å, and hollows of different stacking aren't told apart.", "search": "The learned potential PET-MAD began 18 scans and 40 guesses with the bonds half made, and refined the lowest, which it also tried at 24 other places. Another learned potential climbed from 32 copies of the lowest tops. DFT tried 1 of the lowest paths, and a lower one may exist. Moves between sites and conformers are taken to be faster than the step. One calculator jumped between all these structures, which is the likely cause of any warning on its trajectory's energy.", "known_errors": ["Against 15 barriers of small molecules on Ru, Rh, Ir and NiAl, derived from measurements (three are those of functionals that match molecular beams, one of them RPBE), the mean absolute error was 0.41 eV (46% of the mean size) in rev-vdW-DF2, 0.50 (55%) in r²SCAN+rVV10, 0.35 (39%) in optB88-vdW and 0.16 (18%) in RPBE. On average rev-vdW-DF2 put the 7 from the gas 0.56 eV (77%) too low, the 5 splittings on the surface 0.29 eV (31%) too low and the 3 recombinations 0.28 eV (22%) too high. In rev-vdW-DF2, 29 differences between them of over 0.2 eV (0.87 on average) were 58% off, and 86% had the right sign. So rev-vdW-DF2 missed our pass mark (0.2 eV and 25%, with differences under 50% off and 85% right in sign). RPBE met it. Trends between faces are barely tested. No measured case had a halogen, a precursor or a large ligand, or was on Mo or a silicide.", "In all 26 whole reactions that were checked against tabulated enthalpies (of metal halides, carbonyls and RuO₄), all four methods put the way from the gaseous precursor to the film too far uphill, by a mean 1.6 to 1.9 eV a molecule (47% to 57% of the mean size). Their spread doesn't show this error, and how it's shared among the steps is unknown.", "A random 162 steps were searched again on PET-MAD alone, about three times as hard and from another seed. In rev-vdW-DF2 its top was over 0.1 eV lower (about 14% of a typical barrier) in 24, and that much higher in 11. Only 10 of the lower ones were converged saddles that lead to the products, and those were at most 0.5 eV lower.", "As a test of the program alone, VASP made r²SCAN+rVV10 single points on the same structures for 1099 steps of smaller fragments without spin. Its barriers differed from our DFT code's by a mean 0.004 eV (0.6% of their mean size), and by at most 0.03."], "outcome": "The top is a saddle that was converged on DFT's forces, with a negative curvature along its mode. DFT relaxations from its two sides gave the structures before and after it. Those could stop at 0.05 eV/Å, so either may be a shelf and no true minimum.", "top_above_the_reactants_eV": {"rev-vdW-DF2": 0.24, "r²SCAN+rVV10": 0.23, "optB88-vdW": 0.29, "RPBE": 0.14, "range": "0.15 eV, 67% of their mean size (0.06 eV without RPBE)"}, "reaction_energy_eV": {"rev-vdW-DF2": -0.61, "r²SCAN+rVV10": -0.61, "optB88-vdW": -0.57, "RPBE": -0.72, "range": "0.15 eV, 24% of their mean size (0.04 eV without RPBE)", "signs": "agree"}, "rates": {"about": "By transition-state theory, at kT/h over the highest in free energy of the top and the two sides, with no tunnelling, diffusion or count of equivalent paths. Where two fragments meet, a constant is per site, and is to be multiplied by both coverages. The adsorbate's atoms vibrate harmonically on a rigid slab, with imaginary modes and those under 50 cm⁻¹ raised to that, which understates the entropy of what is loosely bound.", "°C": [200, 300, 400], "forward": {"rev-vdW-DF2_zero_point_change_to_the_top_eV": -0.02, "rev-vdW-DF2_prefactor_over_the_top_at_300_°C_per_s": "9.7e+12", "log10_rate_constant_per_s": {"rev-vdW-DF2": [10.6, 11.1, 11.4], "r²SCAN+rVV10": [10.8, 11.2, 11.5], "optB88-vdW": [10.1, 10.6, 11.0], "RPBE": [11.7, 11.9, 12.1], "range": [1.6, 1.3, 1.1], "range_without_RPBE": [0.7, 0.6, 0.5]}}, "backward": {"rev-vdW-DF2_zero_point_change_to_the_top_eV": -0.02, "rev-vdW-DF2_prefactor_over_the_top_at_300_°C_per_s": "9.3e+12", "log10_rate_constant_per_s": {"rev-vdW-DF2": [4.1, 5.7, 6.8], "r²SCAN+rVV10": [4.2, 5.7, 6.8], "optB88-vdW": [4.0, 5.6, 6.7], "RPBE": [4.0, 5.6, 6.7], "range": [0.2, 0.1, 0.1], "range_without_RPBE": [0.2, 0.1, 0.1]}}}, "in_rev-vdW-DF2": {"apart": {"MoOBr2*": "Mo to 6 Mo; Br to 1 Mo; Br to 2 Mo; O to 3 Mo", "MoBr2*": "Mo to 6 Mo; Br to 1 Mo; Br to 2 Mo", "O*": "O to 3 Mo"}, "along_the_path": {"before": {"eV_against_the_top_on_the_structures_mesh": -0.2, "parting_Mo1–O4_Å": 2.09, "bonded": "Mo to 6 Mo; Br to 2 Mo; Br to 3 Mo; O to 3 Mo"}, "top": {"eV_against_the_top_on_the_structures_mesh": 0.0, "parting_Mo1–O4_Å": 2.52, "bonded": "Mo to 6 Mo; Br to 2 Mo; Br to 3 Mo; O to 2 Mo"}, "after": {"eV_against_the_top_on_the_structures_mesh": -1.09, "parting_Mo1–O4_Å": 4.34, "bonded": "Mo to 6 Mo; Br to 2 Mo; Br to 3 Mo; O to 3 Mo"}}, "at_the_top": {"bonds_to_the_slab_Å": {"Mo1–Mo(s)": [2.51, 2.55, 2.6, 2.69, 3.25, 3.26], "Br2–Mo(s)": [2.62, 2.76], "Br3–Mo(s)": [2.83, 2.87, 2.88], "O4–Mo(s)": [1.94, 2.03]}, "own_bonds_Å": {"Mo1–Br2": 2.85, "Mo1–Br3": 2.71, "Mo1–O4": 2.52}, "bader_charge_e": -1.69, "bader_charges_e": {"Mo1": 0.39, "Br2": -0.5, "Br3": -0.54, "O4": -1.04}, "work_function_eV": {"clean": 4.45, "with_it": 4.55}, "d_band_centre_of_the_bonded_atoms_when_clean_eV": -0.18, "largest_move_of_a_slab_atom_Å": 0.24, "wavenumbers_cm-1": "128i 45 50 84 88 103 112 152 177 201 374 520", "structure_Å": "Mo1 0.00 0.00 0.69; Br2 -2.13 -0.80 2.41; Br3 1.05 2.22 1.82; O4 0.34 -2.43 1.29; Mo(s) -1.16 0.54 -1.46; Mo(s) 0.88 -1.34 -1.48; Mo(s) -0.19 2.95 -0.68; Mo(s) 1.87 1.07 -0.67; Mo(s) -1.33 -2.18 0.17; Mo(s) -3.18 -0.22 0.08; Mo(s) 2.80 3.49 0.00; Mo(s) 0.88 -3.86 0.11"}}, "notes": ["Past the top further bonds part, to give MoBr* + Br* + O*, so the path doesn't end at the equation's products, and any backward rate follows only from detailed balance."], "doubts": ["Some of these results are doubtful; see the notes after them."], "notes_on_the_results": {"doubts": ["MoOBr2* has a pose 0.39 eV lower in rev-vdW-DF2 that counts as broken, though its Mo–Br distance is only 3.41 Å, so its energy depends on where a bond is taken to end."]}, "run_times": ["a search for a fragment's poses with the learned potential PET-MAD (70 atoms): 320 s on 16 vCPUs (AMD EPYC).", "a search for a step's saddles with the learned potential PET-MAD (70 atoms): 790 s on 16 vCPUs (AMD EPYC).", "rev-vdW-DF2 search for a saddle and its ends in our DFT code, with the learned potential PET-MAD choosing the steps (70 atoms): 607 s on 16 vCPUs (AMD EPYC).", "rev-vdW-DF2 relaxation of a slab in our DFT code (66 atoms): 29 s on 16 vCPUs (AMD EPYC).", "rev-vdW-DF2 single point on a slab in our DFT code, with a search for lower electronic states, 3 runs (66 to 70 atoms): 16 to 529 s each on 16 vCPUs (AMD EPYC, Intel Xeon).", "r²SCAN+rVV10 single point on a slab in our DFT code, with a search for lower electronic states, 2 runs (66 to 70 atoms): 117 to 194 s each on 16 vCPUs (AMD EPYC).", "optB88-vdW single point on a slab in our DFT code, with a search for lower electronic states, 2 runs (66 to 70 atoms): 36 to 72 s each on 16 vCPUs (AMD EPYC, Intel Xeon).", "RPBE single point on a slab in our DFT code, with a search for lower electronic states, 2 runs (66 to 70 atoms): 34 to 43 s each on 16 vCPUs (AMD EPYC).", "searches for saddles and their ends with a learned potential, and not DFT (70 atoms): 17 s on one shared H100.", "rev-vdW-DF2 force constants of an adsorbate by finite differences in our DFT code (70 atoms): 748 s on 16 vCPUs (Intel Xeon)."]}